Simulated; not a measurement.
{"material": "amorphous Y₀.₈Al₀.₂O₁.₅ on Ge", "family": "amorphous insulators on silicon, germanium and other cubic channels", "design": {"channel": "Ge", "host": "Y", "guest": "Al", "share": 0.2, "nitrogen": 0}, "what": "one cell of amorphous Y₀.₈Al₀.₂O₁.₅", "formula": "Al8Y32O60", "method": "Quenched from the melt with the learned potential PET-MAD, which also gave the vibrations, and relaxed with its cell in r²SCAN (our DFT code). The gap with vibrations is from one snapshot, so its difference from the gap at rest is noisy. A gap is at Γ. It passes over one filled level for every 20 anions, and up to as many empty ones that are spread over fewer than ten atoms. The optical permittivity is from r²SCAN in VASP.", "check_against_measurements": {"summary": "This method failed its check, against internal photoemission from one group on 12 channels and photoemission from seven groups on silicon. Between channels, a change in the insulator's conduction edge over the channel's valence edge was 0.68 eV off (root mean square), where 0.5 was allowed and predicting no change gives 0.70. A change of insulator was 0.69 eV off for electrons, against 0.64, and 0.87 for holes, against 0.92. Without silica, both were about twice as far off as predicting no change. Against internal photoemission, the conduction edges of insulators other than silica lay 0.5 eV too low on silicon, on average, and 0.5 eV too high on germanium. Barriers for holes were 0.7 eV too high on average, and Al₂O₃'s and HfO₂'s on silicon 0.9 to 2.3 eV too high. Nine of the alloy channels weren't compared, SiGe among them. The channel's gap, which the barrier for electrons subtracts, is unchecked, as are the density, the permittivity and the bonds.", "properties": {}}, "caveats": ["By our own rule, a cell is partly crystallised if its cations' strongest Bragg peak is over half a perfect crystal's. Glassy ones have 0.15 to 0.4 of it, and some lie between.", "The hybrid's gaps of these glasses can miss those of real films by about 2 eV either way. Silica's is 9.9 eV against a measured 8.9 (Afanas'ev and Stesmans, 2000)."], "quench_ps": 13.8, "partly_crystallised": false, "density_g_cm3": 4.629, "optical_permittivity_zz": 3.593, "gap_ev": {"r2scan": 4.127, "hse06": 5.117, "dielectric_dependent_pbe0": 6.109, "dielectric_dependent_pbe0_with_vibrations": 6.064}, "cations": {"Al": {"anions_around": 4.0, "median_bond_angstrom": 1.76}, "Y": {"anions_around": 6.312, "median_bond_angstrom": 2.29}}, "largest_force_left_ev_angstrom": 0.027, "structure_from_learned_potential": {"lattice_angstrom": [[11.407, 0.0, 0.0], [0.0, 11.407, 0.0], [0.0, 0.0, 11.407]], "sites_fractional": [["O", 0.0097, 0.6601, 0.9892], ["Y", 0.4763, 0.4828, 0.5754], ["O", 0.1444, 0.6335, 0.7128], ["O", 0.1705, 0.8571, 0.924], ["Y", 0.8015, 0.7656, 0.5905], ["Y", 0.3648, 0.2765, 0.3264], ["O", 0.4901, 0.9415, 0.5919], ["Y", 0.0016, 0.5586, 0.5994], ["O", 0.5872, 0.1596, 0.7082], ["O", 0.6067, 0.289, 0.9209], ["Y", 0.2152, 0.0163, 0.8154], ["O", 0.567, 0.412, 0.1249], ["Y", 0.4301, 0.2372, 0.7972], ["O", 0.4887, 0.6418, 0.0462], ["O", 0.9692, 0.0206, 0.4096], ["Al", 0.5505, 0.7077, 0.779], ["Y", 0.9284, 0.0348, 0.6066], ["Y", 0.3106, 0.9663, 0.2426], ["O", 0.0782, 0.51, 0.1746], ["Y", 0.6222, 0.214, 0.5293], ["O", 0.4445, 0.6558, 0.4795], ["O", 0.7483, 0.0476, 0.8708], ["Y", 0.9454, 0.3636, 0.0959], ["Al", 0.3029, 0.1801, 0.0168], ["O", 0.907, 0.846, 0.8946], ["O", 0.9873, 0.8456, 0.5877], ["O", 0.6812, 0.5447, 0.2738], ["O", 0.5386, 0.8323, 0.8771], ["O", 0.6497, 0.4012, 0.5262], ["Y", 0.5416, 0.2219, 0.0903], ["Y", 0.6111, 0.963, 0.7393], ["O", 0.4707, 0.9823, 0.3594], ["Al", 0.1128, 0.5527, 0.0283], ["O", 0.8524, 0.6224, 0.4589], ["O", 0.0803, 0.4209, 0.957], ["O", 0.3864, 0.3061, 0.9872], ["O", 0.2565, 0.1147, 0.3907], ["O", 0.7025, 0.0892, 0.4011], ["O", 0.7457, 0.8448, 0.4056], ["Y", 0.7771, 0.7114, 0.2717], ["Y", 0.7864, 0.4482, 0.4079], ["Y", 0.8207, 0.6564, 0.9255], ["Al", 0.0628, 0.0932, 0.0983], ["O", 0.2503, 0.5944, 0.9745], ["O", 0.7934, 0.4942, 0.0391], ["O", 0.37, 0.086, 0.9116], ["Y", 0.1751, 0.5081, 0.3364], ["O", 0.3993, 0.6655, 0.7654], ["Y", 0.3238, 0.9974, 0.5358], ["Y", 0.0524, 0.7874, 0.773], ["O", 0.7629, 0.7632, 0.0841], ["O", 0.2248, 0.8803, 0.6732], ["O", 0.2355, 0.3171, 0.7771], ["O", 0.2499, 0.8577, 0.4116], ["O", 0.9435, 0.8194, 0.2538], ["O", 0.0578, 0.1933, 0.5717], ["O", 0.1212, 0.6478, 0.4603], ["Y", 0.539, 0.4783, 0.9384], ["Al", 0.7119, 0.446, 0.1584], ["O", 0.1538, 0.1504, 0.9842], ["O", 0.1287, 0.9771, 0.1768], ["O", 0.9383, 0.0172, 0.0479], ["Al", 0.5816, 0.0727, 0.3053], ["O", 0.1862, 0.3344, 0.3977], ["O", 0.0244, 0.2086, 0.19], ["Y", 0.0583, 0.2761, 0.8451], ["O", 0.6461, 0.6051, 0.8447], ["Al", 0.9466, 0.2995, 0.5916], ["Y", 0.2771, 0.7026, 0.5788], ["O", 0.6381, 0.0252, 0.1689], ["Y", 0.7491, 0.2268, 0.8199], ["O", 0.4283, 0.2928, 0.5171], ["O", 0.3536, 0.47, 0.2881], ["O", 0.5788, 0.758, 0.2608], ["Y", 0.4927, 0.586, 0.2263], ["O", 0.6189, 0.7528, 0.6481], ["O", 0.3019, 0.1254, 0.6744], ["Y", 0.2669, 0.5053, 0.7967], ["O", 0.5439, 0.221, 0.2918], ["Y", 0.823, 0.9876, 0.293], ["O", 0.2817, 0.4883, 0.5915], ["O", 0.3536, 0.1507, 0.1595], ["O", 0.9555, 0.3937, 0.4725], ["O", 0.806, 0.3527, 0.2345], ["O", 0.7705, 0.948, 0.6445], ["Y", 0.0797, 0.1775, 0.37], ["Y", 0.5836, 0.8432, 0.0833], ["Y", 0.3456, 0.7584, 0.9518], ["Y", 0.0603, 0.8316, 0.4089], ["O", 0.3894, 0.8643, 0.1048], ["Al", 0.8907, 0.9996, 0.8996], ["O", 0.8969, 0.661, 0.7272], ["O", 0.0052, 0.0496, 0.7951], ["O", 0.8201, 0.2178, 0.6234], ["O", 0.8954, 0.2564, 0.941], ["Y", 0.0154, 0.8352, 0.0688], ["Y", 0.2399, 0.2917, 0.5855], ["O", 0.4561, 0.4296, 0.7648], ["Y", 0.5496, 0.82, 0.4525], ["O", 0.9903, 0.3917, 0.7043]]}, "structure_after_r2scan": {"lattice_angstrom": [[11.379, -0.347, 0.253], [-0.347, 11.515, 0.111], [0.253, 0.111, 11.024]], "sites_fractional": [["O", 0.0058, 0.6667, 0.9864], ["Y", 0.5015, 0.4999, 0.5715], ["O", 0.1469, 0.619, 0.7265], ["O", 0.1741, 0.8683, 0.9352], ["Y", 0.8009, 0.7444, 0.6038], ["Y", 0.3845, 0.3009, 0.3068], ["O", 0.4836, 0.9106, 0.6097], ["Y", 0.0042, 0.5447, 0.6215], ["O", 0.5929, 0.1677, 0.6894], ["O", 0.6041, 0.2905, 0.9095], ["Y", 0.2175, 0.0304, 0.8184], ["O", 0.5446, 0.3882, 0.1444], ["Y", 0.4431, 0.2527, 0.7786], ["O", 0.4892, 0.6481, 0.0566], ["O", 0.9728, 0.0063, 0.4217], ["Al", 0.5484, 0.7032, 0.7744], ["Y", 0.9176, 0.0235, 0.6161], ["Y", 0.3112, 0.9741, 0.2414], ["O", 0.0474, 0.508, 0.1801], ["Y", 0.6296, 0.2209, 0.4984], ["O", 0.4439, 0.6635, 0.4532], ["O", 0.7651, 0.0613, 0.8415], ["Y", 0.9235, 0.3589, 0.1042], ["Al", 0.299, 0.2166, 0.0095], ["O", 0.912, 0.858, 0.8847], ["O", 0.9823, 0.8418, 0.6065], ["O", 0.6628, 0.5424, 0.2988], ["O", 0.544, 0.8329, 0.867], ["O", 0.6747, 0.4023, 0.5432], ["Y", 0.5457, 0.1985, 0.0796], ["Y", 0.6069, 0.98, 0.7401], ["O", 0.4682, 0.9647, 0.3629], ["Al", 0.0965, 0.5557, 0.0299], ["O", 0.8783, 0.6277, 0.4655], ["O", 0.0683, 0.4258, 0.9532], ["O", 0.3635, 0.3517, 0.9611], ["O", 0.2847, 0.119, 0.3967], ["O", 0.7006, 0.0602, 0.3893], ["O", 0.7673, 0.8285, 0.4103], ["Y", 0.7792, 0.7069, 0.2649], ["Y", 0.8064, 0.459, 0.4154], ["Y", 0.815, 0.6543, 0.9322], ["Al", 0.0545, 0.1076, 0.1028], ["O", 0.2403, 0.6004, 0.9859], ["O", 0.7671, 0.4968, 0.0564], ["O", 0.3766, 0.1183, 0.9152], ["Y", 0.153, 0.4922, 0.3399], ["O", 0.3943, 0.6668, 0.7722], ["Y", 0.3317, 0.9852, 0.535], ["Y", 0.0627, 0.7798, 0.7797], ["O", 0.7746, 0.7763, 0.0811], ["O", 0.2213, 0.8824, 0.6836], ["O", 0.2257, 0.3111, 0.7641], ["O", 0.2331, 0.8671, 0.4039], ["O", 0.954, 0.8125, 0.252], ["O", 0.0638, 0.1902, 0.5643], ["O", 0.1286, 0.6366, 0.4711], ["Y", 0.5353, 0.4774, 0.955], ["Al", 0.6845, 0.4386, 0.1841], ["O", 0.1513, 0.1679, 0.9859], ["O", 0.1277, 0.0126, 0.1945], ["O", 0.9332, 0.0195, 0.0558], ["Al", 0.5814, 0.0556, 0.2962], ["O", 0.1971, 0.3201, 0.3825], ["O", 0.0032, 0.2109, 0.2018], ["Y", 0.0488, 0.2739, 0.8439], ["O", 0.6433, 0.6174, 0.8547], ["Al", 0.9514, 0.2867, 0.5722], ["Y", 0.2854, 0.686, 0.5801], ["O", 0.6147, 0.0293, 0.1411], ["Y", 0.7577, 0.2482, 0.7958], ["O", 0.4483, 0.3154, 0.5045], ["O", 0.3353, 0.4857, 0.2794], ["O", 0.5975, 0.7722, 0.2605], ["Y", 0.4782, 0.6112, 0.2522], ["O", 0.609, 0.6913, 0.6236], ["O", 0.3204, 0.1256, 0.6669], ["Y", 0.2765, 0.4929, 0.8124], ["O", 0.5486, 0.2014, 0.2975], ["Y", 0.8429, 0.9793, 0.2956], ["O", 0.2996, 0.4896, 0.5946], ["O", 0.3549, 0.1779, 0.1498], ["O", 0.9798, 0.404, 0.4688], ["O", 0.7831, 0.3507, 0.2537], ["O", 0.7494, 0.9209, 0.6375], ["Y", 0.1036, 0.1502, 0.3615], ["Y", 0.5867, 0.8388, 0.075], ["Y", 0.3419, 0.7597, 0.9535], ["Y", 0.05, 0.809, 0.4216], ["O", 0.3912, 0.8645, 0.1076], ["Al", 0.8931, 0.009, 0.9], ["O", 0.8968, 0.6459, 0.741], ["O", 0.014, 0.0688, 0.7992], ["O", 0.8206, 0.1993, 0.5838], ["O", 0.8786, 0.2547, 0.9486], ["Y", 0.0114, 0.841, 0.0634], ["Y", 0.2558, 0.2847, 0.5706], ["O", 0.472, 0.4444, 0.761], ["Y", 0.5704, 0.8238, 0.4595], ["O", 0.9432, 0.3634, 0.7088]]}, "run_times": ["r²SCAN and HSE06 on the channel's crystal in our DFT code (8 atoms): 44 s on 16 vCPUs (Intel Xeon).", "melt, quench and vibrations of the glass with PET-MAD, 6 runs (100 atoms): 1,628 to 1,835 s each on 4 vCPUs (AMD EPYC, Intel Xeon).", "r²SCAN relaxation of the glass in our DFT code, 6 runs (100 atoms): 88 to 340 s each on 16 vCPUs (AMD EPYC, Intel Xeon).", "levels of the glass in our DFT code, once with HSE06 and twice with dielectric-dependent PBE0, 6 runs (100 atoms): 212 to 380 s each on 16 vCPUs (AMD EPYC, Intel Xeon).", "melt and quench of the insulator on the channel with PET-MAD, 10 runs (229 atoms): 599 to 1,861 s each on 16 vCPUs (AMD EPYC, Intel Xeon).", "r²SCAN relaxation of the stack in our DFT code, 10 runs (229 atoms): 166 to 407 s each on 16 vCPUs (AMD EPYC, Intel Xeon)."]}